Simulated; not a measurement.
{"formula": "P4O7S", "space_group": "P-1", "property": "band gap", "method": {"name": "HSE06, without phonons or spin–orbit coupling, but for the values that name the coupling", "program": "dft", "known_error": "In our tests on crystals of molecules or rare-gas atoms, HSE06's gap was 2 to 4.6 eV narrower than our G₀W₀'s and 3.8 narrower than one measured band gap, though 0.3 above one edge of absorption."}, "notes": ["Coordinates of k are in the reciprocal axes of the conventional cell."], "structure": {"cell": {"a": 6.654, "b": 7.1, "c": 7.942, "alpha": 92.94, "beta": 104.65, "gamma": 94.32}, "sites": [["P", "2i", 0.132, 0.2692, 0.2765], ["P", "2i", 0.2063, 0.0244, 0.8504], ["P", "2i", 0.2387, 0.7493, 0.5907], ["P", "2i", 0.2765, 0.6424, 0.9452], ["O", "2i", -0.0078, 0.7093, 0.5639], ["O", "2i", 0.034, 0.0455, 0.2027], ["O", "2i", 0.0219, 0.6189, 0.8708], ["O", "2i", 0.256, 0.2229, 0.9113], ["O", "2i", 0.2795, 0.9657, 0.6788], ["O", "2i", 0.3078, 0.8798, 0.9844], ["O", "2i", 0.337, 0.6325, 0.7531], ["S", "2i", 0.3409, 0.7116, 0.3925]], "relaxed_in": "r²SCAN+rVV10", "starting_structure": "a calculated one from the Materials Project"}, "values": {"band_gap_eV": 5.16, "gap_type": "indirect", "valence_top_at": "zone-boundary point k = (0.5, 0, −0.5)", "conduction_bottom_at": "zone-boundary point k = (0, 0, 0.5)", "least_direct_gap_eV": 5.31, "least_direct_gap_at": "zone-boundary point k = (0.5, 0, −0.5)", "band_gap_with_spin_orbit_eV": 5.16}, "ground_state": {"method": "r²SCAN+rVV10", "program": "dft", "energy_above_hull_meV_per_atom": 80, "band_gap_eV": 4.3, "magnetic_order": "none"}, "notes_on_the_results": {"notes": ["Spin–orbit coupling doesn't change the gap in r²SCAN on this structure, and so is taken not to change HSE06's."]}, "run_times": {"this_property": ["HSE06 single point with band energies (24 atoms, 18 k-points, bands at 7 k-points): 23 s on 16 vCPUs (AMD EPYC).", "r²SCAN single point, 2 runs (24 atoms): 7 s (36 k-points) and 29 s (120 k-points) on 4 vCPUs.", "r²SCAN single point with band energies (24 atoms, 36 k-points, bands at 113 k-points): 14 s on 16 vCPUs (Intel Xeon).", "r²SCAN single point with band energies, 2 runs (24 atoms, 36 k-points): 13 s (bands at 15 k-points) and 19 s (bands at 29 k-points) on 4 vCPUs (AMD EPYC 9R45).", "r²SCAN+SOC single point with band energies (24 atoms, 36 k-points, with a search for the band edges over many further k-points): 24 s on 16 vCPUs (Intel Xeon).", "Together these used 21 vCPU-minutes.", "Of these, the runs added for a study of the band edges with spin–orbit coupling (methods run: r²SCAN, r²SCAN+SOC) used 15 vCPU-minutes.", "A calculation may also rest on runs that weren't added for it."]}}